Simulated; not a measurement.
{"material": "W(110) on TiSi(210) (FeB structure)", "family": "metal films on silicides and a germanide", "design": {"metal": "W(110)", "substrate": "TiSi(210)"}, "interface": "W(110) on TiSi(210) (FeB structure)", "metal_structure": "bcc", "model": "A clean film on a clean face, at 0 K. It is strained to a common cell with at least six of its atoms to a layer, and never to a smaller one or a multiple of that, even where the two lattices match, so it usually meets the face at many different sites. The work of adhesion is the work to part them, or twice the metal's surface energy if that is less. The contact angle follows from it by the Young–Dupré equation.", "method": "r²SCAN+rVV10 with PAW at 450 eV, in the DFT code. The learned potential PET-MAD searched for the face's reconstruction and the film's placing, and DFT relaxed the lowest that it found, with the ceramic's lower half held and the film's outer layers rigid. There is no dipole correction. Each material's crystal and surface energy, and an insulator's band edges, were calculated once beforehand, and aren't among this design's timed runs.", "check_against_measurements": {"summary": "No measurement of wetting was found for these crystals, so the values are unchecked. On insulating oxides and halides, the same method's changes were 0.73 J/m² off, against 0.84 for predicting none.", "properties": {}}, "work_of_adhesion_J_per_m2": 4.4, "work_to_part_J_per_m2": 4.4, "work_to_part_before_sides_relax_J_per_m2": 4.88, "work_to_part_by_PET_MAD_J_per_m2": 3.96, "given_back_as_sides_relax_J_per_m2": {"film": 0.16, "ceramic": 0.32}, "contact_angle_degrees": 83, "metal_surface_energy_J_per_m2": 3.91, "ceramic_surface_energy_mean_of_both_faces_J_per_m2": 1.82, "first_layer_above_highest_ceramic_atom_angstrom": 1.89, "first_layer_to_nearest_ceramic_atom": {"W–Si": {"least_angstrom": 2.44, "mean_angstrom": 2.64, "film_atoms": 14, "film_atoms_near_the_least": 13, "near_means_within_angstrom": 0.35}, "W–Ti": {"least_angstrom": 2.58, "mean_angstrom": 2.88, "film_atoms": 14, "film_atoms_near_the_least": 9, "near_means_within_angstrom": 0.35}}, "in_the_top_angstrom_of_a_cell_of_the_bare_face": "4 Si and 4 Ti", "area_angstrom2": 97.0, "film_principal_strains": [0.0431, -0.0601], "angle_as_laid_between_film_shortest_in_plane_bond_and_face_shortest_repeat_degrees": 15.6, "k_mesh": [3, 3, 1], "crystals": ["TiSi is indexed in Pnma, with a = 6.490 Å, b = 3.627 Å, c = 4.982 Å, as DFT relaxed it. It started from the Materials Project's entry mp-7092, which PET-MAD relaxed first."], "structure_relaxed_by_PET_MAD": {"cell_angstrom": [[0.0, -9.964, 0.0], [9.734, -4.982, 0.0], [0.0, 0.0, 27.919]], "elements": ["Si", "Si", "Si", "Si", "Ti", "Ti", "Ti", "Ti", "Ti", "Ti", "Ti", "Ti", "Si", "Si", "Si", "Si", "Si", "Si", "Si", "Si", "Ti", "Ti", "Ti", "Ti", "Ti", "Ti", "Ti", "Ti", "Si", "Si", "Si", "Si", "Si", "Si", "Si", "Si", "Ti", "Ti", "Ti", "Ti", "Ti", "Ti", "Ti", "Ti", "Si", "Si", "Si", "Si", "Si", "Si", "Si", "Si", "Ti", "Ti", "Ti", "Ti", "Ti", "Ti", "Ti", "Ti", "Si", "Si", "Si", "Si", "W", "W", "W", "W", "W", "W", "W", "W", "W", "W", "W", "W", "W", "W", "W", "W", "W", "W", "W", "W", "W", "W", "W", "W", "W", "W", "W", "W", "W", "W", "W", "W", "W", "W", "W", "W", "W", "W", "W", "W", "W", "W", "W", "W", "W", "W", "W", "W", "W", "W", "W", "W", "W", "W", "W", "W"], "positions_angstrom": [[1.679, -9.215, 5.5], [1.679, -4.233, 5.5], [6.546, -8.224, 5.5], [6.546, -13.206, 5.5], [4.184, -9.362, 5.908], [4.184, -4.381, 5.908], [9.051, -8.076, 5.908], [9.051, -13.058, 5.908], [2.208, -6.827, 6.324], [2.208, -1.845, 6.324], [7.075, -5.629, 6.324], [7.075, -10.611, 6.324], [9.644, -5.647, 6.177], [9.644, -10.629, 6.177], [4.777, -6.809, 6.176], [4.777, -11.791, 6.176], [8.714, -9.289, 8.049], [8.714, -14.27, 8.049], [3.846, -8.148, 8.049], [3.846, -3.167, 8.049], [6.407, -8.11, 8.169], [6.407, -13.092, 8.169], [1.54, -9.326, 8.169], [1.54, -4.345, 8.169], [9.28, -6.833, 8.676], [9.28, -11.814, 8.676], [4.413, -5.622, 8.676], [4.413, -10.604, 8.676], [6.977, -5.704, 8.822], [6.977, -10.685, 8.822], [2.109, -6.751, 8.822], [2.109, -1.769, 8.822], [1.215, -8.263, 10.475], [1.18, -3.236, 10.441], [6.064, -9.206, 10.487], [6.073, -4.2, 10.444], [3.746, -8.096, 10.621], [3.749, -3.076, 10.632], [8.609, -9.352, 10.663], [8.616, -14.355, 10.618], [6.624, -6.806, 11.144], [6.65, -11.765, 11.18], [1.773, -5.638, 11.099], [1.755, -10.66, 11.183], [4.327, -5.595, 11.148], [4.314, -10.578, 11.273], [9.171, -6.854, 11.266], [9.208, -11.828, 11.184], [8.33, -8.242, 13.406], [8.268, -13.162, 12.987], [3.456, -9.239, 13.499], [3.424, -4.238, 13.013], [1.055, -8.321, 13.084], [1.105, -3.286, 12.977], [5.979, -9.175, 13.088], [5.925, -4.187, 13.012], [3.882, -6.843, 13.165], [4.052, -11.753, 13.429], [8.638, -5.672, 13.402], [9.012, -10.679, 13.33], [6.259, -6.606, 13.688], [6.632, -11.539, 13.778], [1.738, -5.812, 13.612], [1.445, -10.92, 13.766], [7.288, -17.505, 15.753], [6.609, -15.015, 15.704], [5.739, -12.636, 15.77], [5.105, -10.11, 15.623], [4.56, -17.527, 15.629], [10.598, -19.915, 15.744], [9.958, -17.442, 15.61], [9.469, -14.885, 15.713], [8.594, -12.49, 15.556], [7.83, -20.008, 15.67], [3.785, -15.046, 15.492], [12.671, -17.562, 15.656], [12.181, -14.951, 15.777], [11.503, -22.381, 15.614], [6.179, -18.76, 17.942], [5.496, -16.253, 17.918], [4.764, -13.794, 17.936], [4.095, -11.289, 17.955], [3.432, -8.767, 17.946], [9.641, -21.237, 17.905], [8.955, -18.737, 17.96], [8.303, -16.233, 17.959], [7.599, -13.75, 17.916], [6.865, -11.285, 17.929], [12.456, -21.23, 17.882], [11.741, -18.74, 17.896], [11.059, -16.244, 17.949], [10.372, -13.732, 17.932], [7.23, -17.496, 20.184], [6.534, -15.005, 20.184], [5.839, -12.514, 20.184], [5.144, -10.023, 20.184], [4.448, -17.496, 20.184], [10.706, -19.987, 20.184], [10.011, -17.496, 20.184], [9.316, -15.005, 20.184], [8.62, -12.514, 20.184], [7.925, -19.987, 20.184], [3.753, -15.005, 20.184], [12.792, -17.496, 20.184], [12.097, -15.005, 20.184], [11.402, -22.478, 20.184], [6.187, -18.741, 22.419], [5.491, -16.25, 22.419], [4.796, -13.759, 22.419], [4.101, -11.268, 22.419], [3.405, -8.778, 22.419], [9.663, -21.232, 22.419], [8.968, -18.741, 22.419], [8.273, -16.25, 22.419], [7.577, -13.759, 22.419], [6.882, -11.268, 22.419], [12.444, -21.232, 22.419], [11.749, -18.741, 22.419], [11.054, -16.25, 22.419], [10.358, -13.759, 22.419]]}, "structure_relaxed_by_DFT": {"cell_angstrom": [[0.0, -9.964, 0.0], [9.734, -4.982, 0.0], [0.0, 0.0, 27.919]], "elements": ["Si", "Si", "Si", "Si", "Ti", "Ti", "Ti", "Ti", "Ti", "Ti", "Ti", "Ti", "Si", "Si", "Si", "Si", "Si", "Si", "Si", "Si", "Ti", "Ti", "Ti", "Ti", "Ti", "Ti", "Ti", "Ti", "Si", "Si", "Si", "Si", "Si", "Si", "Si", "Si", "Ti", "Ti", "Ti", "Ti", "Ti", "Ti", "Ti", "Ti", "Si", "Si", "Si", "Si", "Si", "Si", "Si", "Si", "Ti", "Ti", "Ti", "Ti", "Ti", "Ti", "Ti", "Ti", "Si", "Si", "Si", "Si", "W", "W", "W", "W", "W", "W", "W", "W", "W", "W", "W", "W", "W", "W", "W", "W", "W", "W", "W", "W", "W", "W", "W", "W", "W", "W", "W", "W", "W", "W", "W", "W", "W", "W", "W", "W", "W", "W", "W", "W", "W", "W", "W", "W", "W", "W", "W", "W", "W", "W", "W", "W", "W", "W", "W", "W"], "positions_angstrom": [[1.679, -9.215, 5.5], [1.679, -4.233, 5.5], [6.546, -8.224, 5.5], [6.546, -13.206, 5.5], [4.184, -9.362, 5.908], [4.184, -4.381, 5.908], [9.051, -8.076, 5.908], [9.051, -13.058, 5.908], [2.208, -6.827, 6.324], [2.208, -1.845, 6.324], [7.075, -5.629, 6.324], [7.075, -10.611, 6.324], [9.644, -5.647, 6.177], [9.644, -10.629, 6.177], [4.777, -6.809, 6.176], [4.777, -11.791, 6.176], [8.714, -9.289, 8.049], [8.714, -14.27, 8.049], [3.846, -8.148, 8.049], [3.846, -3.167, 8.049], [6.407, -8.11, 8.169], [6.407, -13.092, 8.169], [1.54, -9.326, 8.169], [1.54, -4.345, 8.169], [9.28, -6.833, 8.676], [9.28, -11.814, 8.676], [4.413, -5.622, 8.676], [4.413, -10.604, 8.676], [6.977, -5.704, 8.822], [6.977, -10.685, 8.822], [2.109, -6.751, 8.822], [2.109, -1.769, 8.822], [1.2, -8.263, 10.463], [1.168, -3.236, 10.439], [6.053, -9.21, 10.478], [6.064, -4.203, 10.448], [3.724, -8.118, 10.655], [3.741, -3.086, 10.624], [8.597, -9.343, 10.668], [8.6, -14.352, 10.627], [6.605, -6.806, 11.127], [6.633, -11.76, 11.148], [1.753, -5.633, 11.086], [1.725, -10.666, 11.152], [4.317, -5.609, 11.144], [4.3, -10.587, 11.274], [9.156, -6.86, 11.267], [9.198, -11.826, 11.169], [8.31, -8.232, 13.362], [8.242, -13.154, 12.94], [3.424, -9.265, 13.38], [3.405, -4.247, 12.967], [1.022, -8.318, 13.042], [1.091, -3.288, 12.976], [5.966, -9.187, 13.059], [5.896, -4.209, 13.012], [3.863, -6.847, 13.153], [4.042, -11.76, 13.413], [8.584, -5.661, 13.383], [9.0, -10.654, 13.29], [6.229, -6.644, 13.673], [6.624, -11.526, 13.754], [1.719, -5.836, 13.598], [1.409, -10.908, 13.724], [7.282, -17.509, 15.72], [6.594, -15.014, 15.666], [5.746, -12.619, 15.751], [5.094, -10.103, 15.587], [4.529, -17.51, 15.614], [10.592, -19.908, 15.715], [9.954, -17.435, 15.585], [9.457, -14.885, 15.694], [8.576, -12.502, 15.522], [7.83, -20.015, 15.646], [3.779, -15.021, 15.482], [12.659, -17.551, 15.645], [12.176, -14.939, 15.724], [11.472, -22.388, 15.599], [6.177, -18.749, 17.904], [5.489, -16.252, 17.883], [4.758, -13.786, 17.899], [4.091, -11.277, 17.914], [3.421, -8.762, 17.907], [9.642, -21.231, 17.874], [8.95, -18.732, 17.932], [8.284, -16.234, 17.915], [7.592, -13.746, 17.884], [6.864, -11.271, 17.894], [12.446, -21.218, 17.861], [11.736, -18.733, 17.877], [11.054, -16.24, 17.913], [10.365, -13.732, 17.898], [7.226, -17.492, 20.15], [6.531, -15.001, 20.15], [5.836, -12.51, 20.15], [5.14, -10.019, 20.15], [4.445, -17.492, 20.15], [10.703, -19.983, 20.15], [10.008, -17.492, 20.15], [9.312, -15.001, 20.15], [8.617, -12.51, 20.15], [7.922, -19.983, 20.15], [3.75, -15.001, 20.15], [12.789, -17.492, 20.15], [12.094, -15.001, 20.15], [11.398, -22.474, 20.15], [6.183, -18.737, 22.385], [5.488, -16.246, 22.385], [4.793, -13.755, 22.385], [4.097, -11.264, 22.385], [3.402, -8.774, 22.385], [9.66, -21.228, 22.385], [8.965, -18.737, 22.385], [8.269, -16.246, 22.385], [7.574, -13.755, 22.385], [6.879, -11.264, 22.385], [12.441, -21.228, 22.385], [11.746, -18.737, 22.385], [11.05, -16.246, 22.385], [10.355, -13.755, 22.385]]}, "notes_on_the_results": {"warnings": ["The ceramic itself would cleave for less than the work of adhesion, at 3.64 J/m²."]}, "run_times": ["search of a film's placings with PET-MAD (120 atoms): 59 s on 16 vCPUs (AMD EPYC).", "r²SCAN+rVV10 relaxation of a slab, 5 runs (56 to 120 atoms): 88 to 369 s each on 16 vCPUs (AMD EPYC, Intel Xeon)."]}